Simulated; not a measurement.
{"formula": "Zr6NiGa2", "space_group": "P-62m", "property": "phonon-limited electrical resistivity", "method": {"name": "An attempt at harmonic phonons and their coupling to each spin's electrons by linear response in PBEsol, without spin–orbit coupling", "program": "dft", "known_error": "It leaves out magnons and disorder of the spins, and in our tests it gave 0.24 to 0.79 times the measured resistivities of seven magnets that are ordered at 300 K, and Fe's current a polarisation of 21%, against 77% measured in a film (arXiv:2412.20531)."}, "notes": ["It's in PBEsol since we don't run r²SCAN's linear response on magnets."], "caution": "The crystal's structure or ground state is in some doubt; see the notes after the results.", "structure": {"cell": {"a": 7.816, "c": 3.393}, "sites": [["Zr", "3f", 0.4053, 0, 0], ["Zr", "3g", 0.7477, 0, 0.5], ["Ni", "1a", 0, 0, 0], ["Ga", "2d", "1/3", "2/3", 0.5]], "relaxed_in": "r²SCAN", "starting_structure": "a calculated one from the Materials Project"}, "values": {"resistivity_300K_microohm_cm": null}, "ground_state": {"method": "r²SCAN", "program": "dft", "energy_above_hull_meV_per_atom": 10, "magnetic_order": "ferromagnetic", "kind_of_order_is_decided_in_this_method": false}, "notes_on_the_results": {"notes": ["No value is given. PBEsol loses its moments, so the response would be of another state than the ground state's. Either state may be the real one.", "The remaining notes are on the crystal's structure and ground state.", "The magnetic order is undecided, since the lowest states are too close to rank with confidence. DFT often gives a metal weak moments that the real one lacks, so this one's may not be real."]}, "run_times": {"this_property": ["PBEsol single point, 3 runs (9 atoms): from 11 s (63 k-points, spin-polarised) to 34 s (735 k-points, spin-polarised) on 4 vCPUs (AMD EPYC), summing to 63 s.", "PBEsol relaxation (9 atoms, 275 k-points, 6 steps): 21 s on 4 vCPUs (AMD EPYC).", "Together these used 5.6 vCPU-minutes."]}}